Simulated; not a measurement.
{"title": "The residual resistivity of Pd2Si (Fe2P type) with vacancies on sites of Si, 3.2 for each 100 of all its sites, which is 10% of its Si sites", "composition, at.%": {"Si": 31.1, "Pd": 68.9}, "the perfect crystal": "Pd2Si (Fe2P type), P-62m (189)", "series": ["The residual resistivity of Pd2Si (Fe2P type) with vacancies on sites of Si", "The residual resistivity of Pd2Si (Fe2P type) with defects, about 3 for each 100 of all the crystal's sites", "The residual resistivity of silicides with vacancies on sites of Si, about 3 for each 100 of all the crystal's sites"], "method": "The Kubo–Greenwood formula, summed by our own script on the levels and velocities of plane-wave PAW DFT in VASP 6.6.1, in r²SCAN, PBEsol and LDA, all on structures that PBEsol relaxed at 400 eV on 2×2×2 k-points. Each method has one self-consistent run on each cell, on 8 other inequivalent k-points, at 400 eV, with a Gaussian smearing of 0.1 eV and the PBE PAW datasets Si and Pd. These cells have no spin, since PBEsol, begun with parallel moments, had kept none over 0.15 μB by the end of its relaxation, though its iterations can lose weak ones. A periodic cell conducts perfectly by itself, so each one's conductivity, as a mean over directions, was summed with an added scattering rate η of 0.1 to 0.5 eV (a Lorentzian's half width), and fitted to 1/(ρ + aη) + cη. The result is the cells' mean ρ, and the extrapolation is our own. The atoms are at rest, so it leaves out phonons, as well as grain boundaries, surfaces, spin–orbit coupling and localisation beyond the cell.", "structures found by": "Three supercells of different shapes each had 63 Si and 126 Pd sites. In each, 6 random Si atoms were taken out. Each cell was shaken and relaxed on the learned potential PET-MAD, and PBEsol then relaxed its atoms and its cell. The disorder is frozen in, and wasn't annealed. We didn't calculate whether the crystal would hold so much, or would hold it in this form, so a real film may instead have other defects, clusters or a second phase.", "our tests": "We compared about 680 of our results with about 3 defects for each 100 sites, in PBEsol, with the dilute limit by another method and program, which they needn't match exactly. In hosts with ample carriers, about 530 defects with no spin gave a median of 0.99 times that limit, with four fifths between 0.78 and 1.22 times, and all between 0.3 and 2.5. Another 70 weak scatterers, whose limit is under 5 µΩ·cm, gave 0.8 to 2.3 times, and 34 that were run with spin 0.2 to 1.9. In semimetals and other hosts with few carriers, 46 gave 0.1 to 3.3 times. That leaves out the cases that we call unresolved and ten whose guests lay in another place, and no larger amount was compared. The functionals share these errors, so their spread is no bound on them.", "lab check": "This method narrowly passed its lab check on crystals. r²SCAN (or PBEsol, for three with moments) was off by a factor of 1.32 on average, where our limit for passing is 1.35, against the measured residual resistivities of 21 crystals with 2 to 26% of vacancies or solutes. It gave 0.6 to 1.3 times the measured value, but 3.5 times for one nitride whose perfect crystal is unstable. It put in the right order all ten pairs that differ only in amount, and whose measured values differ by over 20%. None had interstitials or exchanged atoms, and none was of NiAl, TiN, Ru, Mo, Rh or Ir.", "doubts": ["Some of these results are doubtful; see the notes after them."], "results": {"r²SCAN": {"the residual resistivity, in µΩ·cm": 65.6, "the same from each cell alone, µΩ·cm": [64.3, 68.5, 64.0], "the same from η of 0.2 to 0.6 eV, µΩ·cm": 68.9, "the same for the perfect crystal, which should give zero, µΩ·cm": 3.5, "states at the Fermi level, per eV and atom": 0.29, "the perfect crystal's states there": 0.18}, "PBEsol": {"the residual resistivity, in µΩ·cm": 64.8, "the same from each cell alone, µΩ·cm": [63.7, 67.8, 63.0], "the same from η of 0.2 to 0.6 eV, µΩ·cm": 68.2, "the same for the perfect crystal, which should give zero, µΩ·cm": 4.0, "states at the Fermi level, per eV and atom": 0.31, "the perfect crystal's states there": 0.19}, "LDA": {"the residual resistivity, in µΩ·cm": 64.3, "the same from each cell alone, µΩ·cm": [63.3, 67.2, 62.4], "the same from η of 0.2 to 0.6 eV, µΩ·cm": 67.7, "the same for the perfect crystal, which should give zero, µΩ·cm": 4.0, "states at the Fermi level, per eV and atom": 0.31, "the perfect crystal's states there": 0.19}}, "the methods' range, as % of their mean": 2, "the resistivity over the number of defects for each 100 of all the sites, µΩ·cm": {"r²SCAN": 21, "PBEsol": 20, "LDA": 20}, "each element's rough share of the states at the Fermi level within the atoms' spheres, in r²SCAN, %": {"Si": 13, "Pd": 87}, "the relaxed cells, in PBEsol": {"density, g/cm³": 9.65, "the perfect crystal's density, g/cm³": 9.61, "swelling over the perfect crystal with as many sites, % by volume (unsure by 0.5 points or more)": -1.5, "the largest principal strain of any cell against the perfect crystal, at equal volumes, % (unsure by up to 2 points)": 1.8, "rms move of the atoms from their sites, Å": 0.23, "shortest and typical distance from an atom of the first element to the nearest of the second, Å": {"Si–Si": [3.1, 3.48], "Si–Pd": [2.32, 2.39], "Pd–Pd": [2.66, 2.77]}}, "the first cell": {"vectors, Å": [[0.003, -11.059, 6.945], [-9.592, 5.529, 6.942], [-9.598, -5.528, -10.42]], "atoms, Å": [["Si", -12.75, -7.46, 0.04], ["Si", -12.72, -11.07, 1.71], ["Si", -12.84, -7.33, 3.47], ["Si", -9.56, -9.22, 3.33], ["Si", -12.83, 0.03, -1.75], ["Si", -16.01, -1.87, -0.06], ["Si", -12.79, -3.72, 0.0], ["Si", -6.46, -7.4, -3.57], ["Si", -12.8, -3.68, 3.38], ["Si", -6.49, -10.97, -1.85], ["Si", -6.47, -7.43, 0.04], ["Si", -12.76, -3.58, 6.97], ["Si", -6.42, -11.03, 1.84], ["Si", -6.37, -7.39, 3.66], ["Si", -3.22, -9.23, 3.61], ["Si", -9.54, -12.77, -0.02], ["Si", -6.44, -14.7, -0.05], ["Si", -9.59, -5.5, -5.25], ["Si", -9.58, -1.86, -3.33], ["Si", -6.41, -3.7, -3.39], ["Si", -9.62, -5.77, -1.77], ["Si", -9.58, -1.87, -0.11], ["Si", -6.38, -3.72, -0.07], ["Si", -9.59, -5.59, 1.68], ["Si", -9.58, -1.84, 3.57], ["Si", -6.38, -3.68, 3.35], ["Si", -9.58, -5.42, 5.25], ["Si", -9.57, -1.81, 10.07], ["Si", -6.44, -3.66, 6.94], ["Si", -9.6, -5.47, 8.64], ["Si", -15.94, -9.17, 0.11], ["Si", -9.55, -5.57, 12.13], ["Si", -12.86, -7.32, 6.93], ["Si", -9.6, -9.21, 6.92], ["Si", -12.84, 0.01, 1.69], ["Si", -3.25, -1.85, -3.47], ["Si", -9.59, 1.84, 3.34], ["Si", -12.71, -0.08, 5.22], ["Si", -3.21, -1.86, -0.02], ["Si", -9.55, 1.74, 6.96], ["Si", -3.17, -5.51, 1.8], ["Si", -3.22, -1.86, 3.45], ["Si", -9.63, -9.29, -6.45], ["Si", -12.78, -7.49, -3.63], ["Si", -12.63, -10.93, -1.86], ["Si", -6.34, -7.33, 6.81], ["Si", -3.21, -9.21, 6.8], ["Si", -6.39, 0.04, 1.57], ["Si", -6.35, -7.33, 10.32], ["Si", -12.83, -3.64, -6.99], ["Si", -6.48, -0.05, 5.19], ["Si", -16.01, -1.86, -3.49], ["Si", -12.82, -3.71, -3.52], ["Si", -15.97, -5.56, -1.69], ["Si", -9.55, -12.83, -3.52], ["Si", -15.98, -9.15, 3.38], ["Si", -9.63, -5.53, -8.7], ["Pd", -8.1, -10.84, 0.03], ["Pd", -15.09, -6.94, 0.16], ["Pd", -11.72, -9.66, 0.02], ["Pd", -10.21, -11.23, 1.84], ["Pd", -13.96, -8.9, 1.73], ["Pd", -10.96, -7.68, 1.81], ["Pd", -8.04, -11.07, 3.61], ["Pd", -15.21, -6.91, 3.31], ["Pd", -11.94, -9.6, 3.47], ["Pd", -10.31, 0.06, -1.74], ["Pd", -14.12, -8.81, 5.14], ["Pd", -10.86, -7.69, 5.21], ["Pd", -11.26, -5.6, -0.05], ["Pd", -8.8, -7.02, -6.99], ["Pd", -15.11, -4.12, 0.05], ["Pd", -13.37, -5.51, 1.74], ["Pd", -7.54, -8.77, -5.31], ["Pd", -14.08, -2.14, 1.69], ["Pd", -11.25, -5.49, 3.5], ["Pd", -8.88, -7.13, -3.56], ["Pd", -15.14, -4.09, 3.32], ["Pd", -13.52, -5.53, 5.14], ["Pd", -7.48, -8.73, -1.8], ["Pd", -13.93, -2.27, 5.19], ["Pd", -11.33, -5.49, 6.92], ["Pd", -8.89, -7.24, 0.01], ["Pd", -5.52, -9.62, 0.02], ["Pd", -3.9, -11.08, 1.8], ["Pd", -7.48, -8.79, 1.89], ["Pd", -4.5, -7.73, 1.78], ["Pd", -11.26, -5.59, 10.45], ["Pd", -8.75, -6.94, 3.49], ["Pd", -5.55, -9.67, 3.7], ["Pd", -3.81, -11.18, 5.22], ["Pd", -7.81, -8.85, 5.19], ["Pd", -4.41, -7.63, 5.2], ["Pd", -14.53, 0.03, -0.04], ["Pd", -11.93, -12.5, -0.07], ["Pd", -8.77, -4.0, -7.01], ["Pd", -7.1, -5.48, -5.22], ["Pd", -10.8, -3.28, -5.22], ["Pd", -7.69, -13.21, 1.76], ["Pd", -4.91, -5.57, -3.44], ["Pd", -11.99, -1.49, -3.43], ["Pd", -8.76, -4.13, -3.42], ["Pd", -7.11, -5.75, -1.74], ["Pd", -10.91, -3.42, -1.75], ["Pd", -7.66, -2.25, -1.73], ["Pd", -4.87, -5.59, -0.03], ["Pd", -11.97, -1.47, -0.05], ["Pd", -8.75, -4.17, -0.08], ["Pd", -7.07, -5.58, 1.69], ["Pd", -10.82, -3.35, 1.66], ["Pd", -7.68, -2.2, 1.63], ["Pd", -4.89, -5.53, 3.5], ["Pd", -11.92, -1.45, 3.39], ["Pd", -8.76, -4.06, 3.4], ["Pd", -7.09, -5.39, 5.23], ["Pd", -10.94, -3.3, 5.18], ["Pd", -7.56, -2.26, 5.11], ["Pd", -4.81, -5.46, 6.91], ["Pd", -11.74, -1.39, 7.05], ["Pd", -8.86, -3.87, 6.98], ["Pd", -7.03, -5.44, 8.62], ["Pd", -11.01, -3.43, 8.77], ["Pd", -7.45, -2.27, 8.78], ["Pd", -14.41, -11.01, -0.08], ["Pd", -2.38, -6.99, 3.46], ["Pd", -8.74, -4.06, 10.4], ["Pd", -16.64, -11.11, 1.69], ["Pd", -1.22, -8.86, 5.19], ["Pd", -17.34, -7.71, 1.72], ["Pd", -8.06, -0.01, -0.15], ["Pd", -5.63, -12.45, -0.01], ["Pd", -12.01, -9.55, 6.93], ["Pd", -10.26, 0.02, 1.64], ["Pd", -14.17, 2.18, 1.74], ["Pd", -10.86, -7.68, 8.64], ["Pd", -8.06, -0.01, 3.37], ["Pd", -5.6, -12.51, 3.57], ["Pd", -11.98, 1.46, 3.4], ["Pd", -10.22, 0.1, 5.12], ["Pd", -4.42, -3.4, -1.74], ["Pd", -10.76, 3.25, 5.17], ["Pd", -8.14, -0.2, 6.99], ["Pd", -5.56, -1.47, -0.09], ["Pd", -2.33, -4.1, -0.01], ["Pd", -10.21, 0.32, 8.88], ["Pd", -4.41, -3.37, 1.72], ["Pd", -1.37, -2.22, 1.79], ["Pd", -17.57, -5.54, 0.08], ["Pd", -5.55, -1.41, 3.35], ["Pd", -2.44, -4.14, 3.7], ["Pd", -10.2, -11.38, -5.35], ["Pd", -4.63, -3.33, 5.17], ["Pd", -10.97, -7.59, -5.32], ["Pd", -8.08, -10.87, -3.65], ["Pd", -15.13, -6.97, -3.48], ["Pd", -11.81, -9.7, -3.77], ["Pd", -10.14, -11.18, -1.82], ["Pd", -13.92, -8.81, -1.75], ["Pd", -11.12, -7.78, -1.86], ["Pd", -1.66, -0.03, -0.03], ["Pd", -8.73, -6.93, 6.94], ["Pd", -5.58, -9.62, 6.71], ["Pd", -3.89, 0.12, 1.63], ["Pd", -7.6, -8.86, 8.57], ["Pd", -4.46, -7.7, 8.6], ["Pd", -11.32, -5.45, -7.0], ["Pd", -8.7, -7.0, 10.33], ["Pd", -5.6, 1.48, 3.46], ["Pd", -13.5, -5.54, -5.27], ["Pd", -7.77, 2.11, 5.21], ["Pd", -14.06, -2.15, -5.25], ["Pd", -11.31, -5.53, -3.53], ["Pd", -8.76, 4.02, 6.98], ["Pd", -15.18, -4.09, -3.53], ["Pd", -13.47, -5.53, -1.75], ["Pd", -17.23, -3.4, -1.75], ["Pd", -14.14, -2.19, -1.75], ["Pd", -14.5, -11.04, 3.44], ["Pd", -2.36, -6.96, 6.86], ["Pd", -18.32, -9.6, 3.46], ["Pd", -16.69, -0.02, -1.75], ["Pd", -10.89, -14.38, -1.83], ["Pd", -7.7, -13.11, -1.8]]}, "notes_on_the_results": {"doubts": ["In our other runs, in r²SCAN, this crystal distorted easily beside a defect, so part of the value may come from the host's own distortion.", "In the relaxation up to 6 of a cell's atoms on sites moved by over 0.6 Å, so many of its defects may have changed their form, and the name says only how they began."]}, "run_times": ["relaxations with the learned potential PET-MAD, and not DFT, 4 runs (183 to 189 atoms): 47 to 134 s each on 4 vCPUs (AMD EPYC).", "PBEsol test for moments, in VASP, 4 runs (183 to 189 atoms): 760 to 1,687 s each on 32 vCPUs (AMD EPYC, Intel Xeon).", "PBEsol relaxation, in VASP, 5 runs (183 to 189 atoms): 783 to 3,984 s each on 32 vCPUs (AMD EPYC).", "r²SCAN single point with optical matrix elements, in VASP, 6 runs (183 to 189 atoms): 1,406 to 2,352 s each on 32 vCPUs (AMD EPYC).", "PBEsol single point with optical matrix elements, in VASP, 6 runs (183 to 189 atoms): 1,007 to 2,165 s each on 32 vCPUs (AMD EPYC).", "LDA single point with optical matrix elements, in VASP, 6 runs (183 to 189 atoms): 772 to 1,830 s each on 32 vCPUs (AMD EPYC, Intel Xeon)."]}